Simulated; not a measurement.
{"formula": "Ca2Au3Zn", "space_group": "Pmm2", "property": "optical response and colour of a metal", "method": {"name": "r²SCAN", "program": "dft", "known_error": "In our tests on 21 metals, its reflectance near 633 nm missed the measured one by 4 percentage points in the median, but by 19 to 28 in copper, TiN and AuAl₂, and in an earlier test by 38 in VN."}, "notes": ["The spectrum is that of independent particles, without local fields or spin–orbit coupling. The free electrons' damping isn't calculated, but taken as 0.1 eV. The transitions between bands are smeared by 0.1 eV, and their lifetimes, which would smooth peaks and dips, are left out.", "A reflectance is a flat surface's at normal incidence, and the colour is that of its mirror reflection in daylight. They and ε are means over polarisations. The film is free-standing and has that mean ε, and the sunlight is AM1.5G. The sphere is far smaller than the wavelength, and a value for a range is a mean over photon energy. The dip is the lowest clear local minimum from 390 to 750 nm, and its place is only rough.", "r²SCAN puts the filled d bands of Au too high, so any transitions from them begin too low, in a true metal by some tenths of an eV.", "The lowest plasmon is taken as the first energy at which ε₁ rises through zero with an ε₂ under 2, or under 5 if that zero is sharp. The strongest peak of energy loss can lie far higher. Over 8 eV ε₁ often grazes zero, so the plasmon can be many eV wide, and another zero could have counted. Its energy hasn't been tested against measurement."], "caution": "The crystal's structure or ground state is in some doubt; see the notes after the results.", "values": {"unscreened_plasma_energy_of_free_electrons_eV": 5.71, "least_unscreened_plasma_energy_over_polarisations_eV": 4.84, "polarisation_of_plasmon_and_onset": "along b", "lowest_plasmon_eV": 8.94, "interband_onset_eV": null, "reflectance_percent": {"450 nm": 58, "550 nm": 51, "633 nm": 51, "650 nm": 54}, "permittivity_at_633_nm": {"ε1": -8.3, "ε2": 11}, "dip_in_reflectance": {"wavelength_nm": 600, "reflectance_percent": 49}, "interband_ε2": {"0.5 eV": 47, "0.75 eV": 25, "1 eV": 12, "1.25 eV": 10, "1.5 eV": 12, "2 eV": 9.7, "3 eV": 6.9, "5 eV": 4.8}, "plasmonic_quality_−ε1/ε2_at_633_nm": 0.78, "colour_CIELAB": {"L*": 77, "a*": 1, "b*": -6, "C*": 6}, "sunlight_absorbed_by_an_opaque_piece_percent": 33, "daylight_through_a_10_nm_film_percent": 42, "width_of_hyperbolic_range_eV": 0.74, "absorption_of_a_small_sphere_in_water_um2_per_um3": {"400 to 700 nm": 24, "700 to 1350 nm": 11}, "mean_interband_ε2_from_800_to_2500_nm": 18}, "structure": {"cell": {"a": 3.685, "b": 4.536, "c": 8.017}, "sites": [["Ca", "1a", 0, 0, 0], ["Ca", "1b", 0, 0.5, 0.4774], ["Au", "1c", 0.5, 0, 0.3307], ["Au", "1c", 0.5, 0, 0.674], ["Au", "1d", 0.5, 0.5, 0.1326], ["Zn", "1d", 0.5, 0.5, 0.8152]], "relaxed_in": "r²SCAN", "starting_structure": "a calculated one from the Alexandria database"}, "ground_state": {"method": "r²SCAN", "program": "dft", "energy_above_hull_meV_per_atom": 23, "magnetic_order": "none"}, "notes_on_the_results": {"notes": ["The free electrons' plasma energy is 5.71 eV (4.8 along a, 6.2 along b and 6.0 along c). The plasmon is given for light polarised along b, where the crystal conducts best. That polarisation's ε₁ first rises through zero at 4.36 eV, but with an ε₂ of 4.8 that is too damped to count as a plasmon. With such a loss a zero counts only if its width is under a fifth of its energy, and this one's width is 3.29 eV. The lowest zero that is sharp, or has little loss, is the plasmon at 8.94 eV. By axis, the lowest plasmons are: 1.93 eV along a, none under 8 eV (a zero at 4.36 eV is too damped) along b and none under 8 eV (a zero at 3.56 eV is too damped) along c.", "Up to 8 eV, the mean ε₂ of the transitions between bands has a local peak of 7.3 at 3.1 eV. For light polarised along b, the ε₂ of the transitions between bands is already over 1 at 0.3 eV, the lowest energy that is looked at, so no onset is given. A clear window, in which it stays under 1 just above the plasmon, is looked for only where the plasmon lies under 5 eV.", "At 633 nm, by axis, ε is 0.45 + 1.7i along a, −11 + 15i along b and −14 + 15i along c. Depending on the polarisation, it reflects 14% along a, 67% along b and 71% along c, a contrast of 58 points by the unrounded values.", "Between 0.5 and 5 eV, a small sphere of it in water absorbs with its most prominent peak at 3.20 eV, where its cross-section for each volume is 85 μm² per μm³ and ε is −3.3 + 2.6i for the polarisation that absorbs most. The sphere's plasmon needs ε₁ near −3.5 and a small ε₂.", "From 2.08 eV to 2.82 eV the crystal is hyperbolic: ε₁ is negative for one polarisation and positive for another, and in both larger in size than ε₂. The loss matters least at 2.48 eV, where ε is 6.4 + 4.5i along a, −9.3 + 9.1i along b and −11 + 7.7i along c. Its lower end is set by the positive ε₁, and just beyond it ε is 1.8 + 1.9i along a. Its upper end is set by the positive ε₁, and just beyond it ε is 8.6 + 8.6i along a.", "The remaining notes are on the crystal's structure and ground state.", "The crystal lies 23 meV per atom above another structure of this formula, one from OQMD in space group Cm."]}, "run_times": {"this_property": ["r²SCAN single point with independent-particle optics (6 atoms, 432 k-points, 216-point k-mesh for the optics, 95 bands, k·p interpolation between the k-points): 1.8 min on 4 vCPUs (Intel Xeon)."]}}